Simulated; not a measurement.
{"formula": "BaMgZn2Al2", "space_group": "P-3m1", "property": "relaxed structure and formation energy", "method": {"name": "r²SCAN", "program": "dft", "known_error": "On alloys and other crystals with few anions or none in our tests, it missed measured formation enthalpies by 0.05 eV per atom and volumes by 1.5% on average. Its competing phases and elements may have used any of our builds. Put on one zero, their energies agreed within 0.13 meV per atom in nine of ten, but about one magnetic run in fifty ended in another state."}, "notes": ["A learned potential took the relaxation's first steps, and DFT finished it. No distortion of lower symmetry was looked for, except any that an order of spins or orbitals brings, so the crystal may be unstable against one.", "The hull is built from a list of measured and predicted phases of these elements, in the same method. Most of those were relaxed by a learned potential and then loosely by DFT, which in a few left the potential's cell as it was.", "The states at the Fermi level are averaged over about 0.1 eV.", "Our list of phases has no other structure of this formula, so none was compared."], "values": {"formation_energy_eV_per_atom": -0.215, "energy_above_hull_meV_per_atom": 32, "cohesive_energy_eV_per_atom": 2.53, "band_gap_eV": 0.0, "states_at_fermi_level_per_eV_per_atom": 0.44, "unenhanced_sommerfeld_coefficient_mJ_per_K2_per_mol_of_atoms": 1.03, "density_g_per_cm3": 4.19, "volume_Å3_per_atom": 22.86, "magnetic_order": "none", "dimensions_of_bonding": 3, "is_polar": false, "nearest_neighbours_Å": {"Zn–Al": 2.58, "Mg–Zn": 2.96, "Ba–Al": 3.58}, "neighbours": {"Ba": "6 Al at 3.58 Å, 6 Zn at 3.61 Å and 2 Mg at 3.97 Å", "Mg": "6 Zn at 2.96 Å, 6 Al at 2.98 Å and 2 Ba at 3.97 Å", "Zn": "4 Al (3 at 2.58 and 1 at 2.94 Å), 3 Mg at 2.96 Å and 3 Ba at 3.61 Å", "Al": "4 Zn (3 at 2.58 and 1 at 2.94 Å), 3 Mg at 2.98 Å and 3 Ba at 3.58 Å"}, "shortest_distances_of_other_pairs_Å": {"Zn–Zn": 3.88, "Al–Al": 3.94}, "lowest_mixture_of_other_formulas": [{"formula": "BaZnAl3", "space_group": "I4mm", "share_of_atoms": 0.514, "formation_energy_eV_per_atom": -0.29, "structure_is_by_analogy": true}, {"formula": "Ba2Zn9Al", "space_group": "C2", "share_of_atoms": 0.258, "formation_energy_eV_per_atom": -0.272, "structure_is_from": "our own calculations"}, {"formula": "BaMg9Zn2", "space_group": "I4_1/amd", "share_of_atoms": 0.222, "formation_energy_eV_per_atom": -0.113, "structure_is_from": "Alexandria"}, {"formula": "Ba7Al10", "space_group": "R-3m", "share_of_atoms": 0.006, "formation_energy_eV_per_atom": -0.299, "structure_is_from": "the Materials Project"}], "energy_above_that_mixture_meV_per_atom": 32}, "structure": {"cell": {"a": 4.465, "c": 7.944}, "sites": [["Ba", "1a", 0, 0, 0], ["Mg", "1b", 0, 0, 0.5], ["Zn", "2d", "1/3", "2/3", 0.3173], ["Al", "2d", "1/3", "2/3", 0.6872]], "relaxed_in": "r²SCAN", "before_relaxation": {"source": "a calculated one from the Alexandria database", "space_group": "P-3m1", "cell": {"a": 4.517, "c": 7.915}, "sites": [["Ba", "1a", 0, 0, 0], ["Mg", "1b", 0, 0, 0.5], ["Zn", "2d", "1/3", "2/3", 0.3169], ["Al", "2d", "1/3", "2/3", 0.6901]]}}, "notes_on_the_results": {"notes": ["The formation energy is relative to bcc Ba, hcp Mg, hcp Zn and fcc Al.", "No lower state came from starting with parallel spins."]}, "run_times": {"relaxation_and_ground_state": ["The learned potential PET-MAD, first guess at the structure, which DFT may not use (6 atoms): 11 s on 4 vCPUs (AMD EPYC).", "r²SCAN single point, 5 runs (6 atoms): from 5 s (288 k-points, light settings) to 13 s (847 k-points) on 4 vCPUs (AMD EPYC), summing to 45 s.", "r²SCAN relaxation (6 atoms, 375 k-points, 6 steps): 14 s on 4 vCPUs (AMD EPYC).", "r²SCAN relaxation (6 atoms, 847 k-points, 4 steps): 10 s on 16 vCPUs (AMD EPYC).", "r²SCAN single point with band energies (6 atoms, 375 k-points, bands at 202 k-points): 11 s on 4 vCPUs (AMD EPYC).", "Together these used 8.1 vCPU-minutes."]}}